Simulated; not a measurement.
{"film": "amorphous Y₂Si₂O₇", "gas": "N₂", "method": "Plane-wave PAW DFT in VASP 6.6.1, at Γ, in fixed periodic cells with one neutral molecule or atom of the gas. The learned potential PET-MAD-S 1.6, with D3, proposed the sites and paths, and chose the optimiser's steps. Any structure here was then relaxed on r²SCAN+rVV10's own forces, with a cutoff of 400 eV and VASP's standard PAW datasets for most non-metals. Those settings also gave the vibrations, and leave multiple bonds such as N₂'s about 1% too long. Energies are single points at those structures, with more accurate datasets and a cutoff of 600 eV, in r²SCAN+rVV10, rev-vdW-DF2, PBE0-D3(BJ) and r²SCAN. The last lacks long-range dispersion, and any of them may prefer another site or path than the first's. Spin is assumed to be absent. Energies have no zero-point or thermal term, unless they say so.", "cells": "The film is modelled by 5 periodic cells, with no surface, which were chosen from 8 for a low energy and a wide gap. They were quenched from the melt, with springs to keep hot anions from pairing: 5 by the learned potential NEP89, under 1 GPa, at a median of about 9 K/ps. The learned potential PET-MAD-S 1.6 then annealed each briefly and kept whichever of 210 or more local disturbances lowered it, and r²SCAN+rVV10 relaxed it to zero stress. This case tried 5 of them, with their atoms relaxed again in VASP.", "check_against_measurements": "This case has no verdict of its own. r²SCAN+rVV10's medians, with zero-point energy, were compared with measurements by marks that were set beforehand. Plain, melt-quenched amorphous SiO₂ passes, against silica glass. For He, Ne, H₂, O₂, Ar and N₂ the barriers to diffusion are off by 0.11 eV (14%) on average, and the permeabilities, at 200 to 1,000 °C, by a factor of 5. With Kr too, the permeabilities' activation energies are off by 0.16 eV (19%). Ar's barriers are too high, and O₂'s and N₂'s too low. SiO₂ of ordinary density that was built by bond switching is too open: its permeabilities are about 30 times too high, and their activation energies just miss their mark of 25%. A looser set of four barriers to diffusion, whose real films may differ from these cells, is off by 44%, and misses its mark of 35%. He's in amorphous ZrSiO₄ is within 1%, and water's is too low by under 10% in SiO₂ and by about a quarter in porous SiCOH, but H₂'s in hydrogenated carbon is six times too high. Against membranes that probably have pores or defects, with no mark, the activation energies of He and H₂ in SiC:H are six to eight times too high, and in the most methylated SiCOH, He's is about 20% too high and CO₂'s a third of the measured one. So a deposited film may pass a gas far more easily than these cells do.", "known_errors": "These are of the barrier to permeation in r²SCAN+rVV10, with percentages of the values' mean size. A case's cells scatter by 0.42 eV (37%) on average, as a standard deviation, so a median of five is itself rough. In cells of 22 films, nearly all of light elements, eight k-points or single points in a second code (our DFT code) each moved it by under 0.01 eV (under 1%) on average. Relaxing at the final settings moved it by 0.02 eV (1%), mostly through one cell that fell by a fifth. In the learned potential, eight copies of the cell with one molecule lowered it by 0.04 eV (3%) on average, and by up to 0.12 eV, in the 20 that converged. A harder search from another seed gave the same value, to 0.03 eV, in 24 of 28 cells, a lower one in two, a higher one in one, and no path in one. ", "film_alone": {"atoms_in_a_cell": {"O": 70, "Si": 20, "Y": 20}, "density_g_per_cm3": 4.0, "median_gap_at_Γ_eV": {"r²SCAN+rVV10": 4.72, "rev-vdW-DF2": 4.17, "PBE0-D3(BJ)": 6.71, "r²SCAN": 4.83}}, "definitions": "A cell's path is the lowest that was found on which the gas can go on without end, in any one direction, through the periodic film. A window is a narrow place between two voids, and a top is a maximum of the energy along a path. The barrier to permeation is the highest top's energy minus the free gas's, and is negative where the whole path lies below that. The barrier to diffusion is that top's energy minus the cell's lowest site's, for a gas that has come to equilibrium among the sites. The gas has to stay whole, with no new covalent bond, though it may bind to a metal's ion, and H₂O, NH₃, HF and H₂ to any cation. Nothing here includes pinholes, cracks, grain boundaries, pores wider than a cell or transport after a reaction, any of which can carry far more in a real film. The potential searched the windows, dropping any hop in which the gas reacts, and it alone shows that a path joins up. DFT converged those of its tops that could be the highest, and their rivals, and then relaxed to both sides of the highest. A ring is a loop of the film's bonds at that top. The gas is followed in straight lines from the top to the minima on both sides, and may cross the smallest ring well before or after the top, which counts only if that ring is still whole. A larger ring is also named if one was found around the gas at the top. A top's lowest vibration is taken for the one along the path, and is left out. The gas's vibrations are harmonic, with the film held. One whose force constant is negative or under 0.05 eV/Å² is listed as soft, and is raised to that wherever it's used. The film's strain energy is that of its atoms as they stand, with the gas taken away, minus the relaxed film's. Two of the film's atoms count as bonded up to 0.33 Å beyond their covalent radii's sum, but not a metal to a metal, Si or Ge, nor two cations that only share an edge. A bond is listed as broken or made only if their distance also changes by more than 0.5 Å.", "cells_with_a_value": 5, "doubts": ["Some of these results are doubtful; see the notes after them."], "median_barrier_to_permeation_eV": {"r²SCAN+rVV10": 3.22, "rev-vdW-DF2": 3.24, "PBE0-D3(BJ)": 3.33, "r²SCAN": 3.56}, "methods_with_dispersion_agree_on_that": {"on_the_sign": true, "spread_eV": 0.11, "as_a_percent_of_r²SCAN+rVV10's": 3}, "median_barrier_to_diffusion_eV": {"r²SCAN+rVV10": 2.74, "rev-vdW-DF2": 2.63, "PBE0-D3(BJ)": 2.79, "r²SCAN": 2.74}, "r²SCAN+rVV10's_medians_with_the_gas's_zero-point_energy_eV": {"permeation": 3.29, "diffusion": 2.74}, "rough_permeability": {"about": "By transition-state theory at each cell's highest top alone: (kT/h) × (q_top/q_gas) × exp(−E/kT) × L²/(3V) ÷ RT. E is the barrier to permeation with no zero-point energy, L the path's repeat and V the cell's volume. q_top is the partition function of the gas's vibrations there, less the lowest, and q_gas the free ideal gas's in a unit volume, both from the bottoms of their wells. Every method takes r²SCAN+rVV10's vibrations. For a dilute gas, the flux through a film is this times the difference in pressure, divided by the thickness. It leaves out other paths and tops, tunnelling, the film's own motion and any change in the film on heating. It's therefore uncertain by a power of ten at best, and by many where the barrier is high, the film is cold or the cells differ.", "median_log10_of_mol_per_m_s_Pa": {"25 °C": {"r²SCAN+rVV10": -71.1, "rev-vdW-DF2": -71.6, "PBE0-D3(BJ)": -73.1, "r²SCAN": -76.9}, "200 °C": {"r²SCAN+rVV10": -50.6, "rev-vdW-DF2": -50.9, "PBE0-D3(BJ)": -51.9, "r²SCAN": -54.3}, "400 °C": {"r²SCAN+rVV10": -40.2, "rev-vdW-DF2": -40.4, "PBE0-D3(BJ)": -41.1, "r²SCAN": -42.8}, "900 °C": {"r²SCAN+rVV10": -29.6, "rev-vdW-DF2": -29.7, "PBE0-D3(BJ)": -30.1, "r²SCAN": -31.1}}, "r²SCAN+rVV10's_in_each_cell": {"25 °C": [-80.2, -71.1, -75.2, -61.6, -58.9], "200 °C": [-56.3, -50.6, -53.3, -44.5, -42.9], "400 °C": [-44.2, -40.2, -42.2, -35.8, -34.8], "900 °C": [-31.8, -29.6, -30.8, -26.9, -26.5]}}, "by_cell": {"cell 1": {"search": "The potential tried 73 windows and relaxed 89 hops among 63 sites, in 72,137 force calls. The path repeats after 11.2 Å. DFT was run at 3 of its 6 tops, and at 13 of rival paths.", "highest_top": {"energy_above_the_free_gas_eV": {"r²SCAN+rVV10": 3.77, "rev-vdW-DF2": 3.78, "PBE0-D3(BJ)": 3.86, "r²SCAN": 4.12}, "r²SCAN+rVV10": {"it_is": "a converged saddle", "zero-point_energy_above_the_free_gas's_eV": 0.07, "gas's_wavenumbers_per_cm": [170, 270, 340, 360, 2410], "gas's_bonds_Å": [1.117], "nearest_contacts_Å": "N···O 2.35, N···O 2.36, N···O 2.41, N···O 2.57, N···Y 2.59, N···O 2.61", "gas's_Bader_charge": -0.12, "from_its_centre_to_the_untouched_film's_nearest_atom_Å": 1.74, "film's_largest_move_Å": "O 1.25", "film's_strain_energy_eV": 2.17, "film's_bonds_changed": {"broken": {"Y–O": 4}, "made": {"Y–O": 4}}, "gas's_atoms_from_its_centre_Å": "N 0.19 -0.40 -0.34; N -0.19 0.40 0.34", "film's_atoms_within_4_Å_of_that_centre": "O 1.75 1.62 -0.22; O -1.54 -0.11 -1.90; O 1.01 -0.52 2.22; O -1.32 -1.89 1.18; Y 2.63 -0.39 0.51; Si -1.69 1.46 -1.54; Si -0.02 -1.75 2.23; O -2.57 1.18 -0.22; O -0.51 2.55 -1.35; Si 1.17 2.78 -1.15; O 0.53 -2.71 -1.87; O 0.94 -2.91 1.49; O -1.27 1.27 2.90; Y -3.37 -0.97 -0.47; Y 1.10 1.49 3.13; O 2.96 -1.86 -1.14; Y -0.78 -3.62 -0.34; Y -0.75 -1.35 -3.44; O -2.24 -2.59 -1.79; O 0.14 0.74 -3.86"}}, "barrier_to_diffusion_eV": {"r²SCAN+rVV10": 3.55, "rev-vdW-DF2": 3.43, "PBE0-D3(BJ)": 3.59, "r²SCAN": 3.57}, "the_step_across_that_top_in_r²SCAN+rVV10": {"gas's_move_Å": 5.1, "film's_largest_move_Å": 0.8, "smallest_ring_found_that_the_gas_passes_through": "Y₂Si₃O₅", "top_above_the_minima_on_its_two_sides,_at_the_relaxations'_settings_eV": [2.68, 1.82]}}, "cell 2": {"search": "The potential tried 72 windows and relaxed 104 hops among 75 sites, in 71,052 force calls. The path repeats after 10.8 Å. DFT was run at 2 of its 10 tops, and at 3 of rival paths.", "highest_top": {"energy_above_the_free_gas_eV": {"r²SCAN+rVV10": 3.22, "rev-vdW-DF2": 3.24, "PBE0-D3(BJ)": 3.33, "r²SCAN": 3.56}, "r²SCAN+rVV10": {"it_is": "a converged saddle", "zero-point_energy_above_the_free_gas's_eV": 0.07, "gas's_wavenumbers_per_cm": [220, 270, 340, 380, 2420], "gas's_bonds_Å": [1.117], "nearest_contacts_Å": "N···O 2.32, N···O 2.35, N···O 2.53, N···O 2.57, N···O 2.60, N···O 2.60", "gas's_Bader_charge": -0.1, "from_its_centre_to_the_untouched_film's_nearest_atom_Å": 1.15, "film's_largest_move_Å": "Y 1.65", "film's_strain_energy_eV": 1.75, "film's_bonds_changed": {"broken": {"Y–O": 3}, "made": {"Y–O": 3}}, "gas's_atoms_from_its_centre_Å": "N -0.40 -0.29 -0.26; N 0.40 0.29 0.26", "film's_atoms_within_4_Å_of_that_centre": "O 1.09 -2.06 -0.14; O -1.55 1.10 1.72; O -1.62 1.16 -1.66; O -0.89 -1.66 1.90; Y 0.50 1.59 -2.10; O 2.23 0.26 -1.57; Si 0.09 -2.62 0.94; O 0.79 2.75 -0.19; Si -1.97 -0.37 2.15; O 0.24 -0.98 -2.84; Y -1.52 2.66 0.30; O 2.20 1.84 1.84; O -3.22 -0.97 1.29; Si 1.75 3.18 1.05; O 1.58 -0.20 3.49; O -0.92 -3.73 0.26; Si -3.19 1.41 -1.84"}}, "barrier_to_diffusion_eV": {"r²SCAN+rVV10": 2.74, "rev-vdW-DF2": 2.63, "PBE0-D3(BJ)": 2.79, "r²SCAN": 2.74}, "the_step_across_that_top_in_r²SCAN+rVV10": {"gas's_move_Å": 5.6, "film's_largest_move_Å": 0.5, "smallest_ring_found_that_the_gas_passes_through": "Y₄Si₂O₆", "top_above_the_minima_on_its_two_sides,_at_the_relaxations'_settings_eV": [2.37, 1.82]}}, "cell 3": {"search": "The potential tried 74 windows and relaxed 115 hops among 63 sites, in 77,874 force calls. The path repeats after 11.2 Å. DFT was run at 3 of its 9 tops, and at 4 of rival paths.", "highest_top": {"energy_above_the_free_gas_eV": {"r²SCAN+rVV10": 3.43, "rev-vdW-DF2": 3.47, "PBE0-D3(BJ)": 3.58, "r²SCAN": 3.76}, "r²SCAN+rVV10": {"it_is": "a converged saddle", "zero-point_energy_above_the_free_gas's_eV": 0.09, "gas's_wavenumbers_per_cm": [310, 340, 390, 420, 2440], "gas's_bonds_Å": [1.114], "nearest_contacts_Å": "N···O 2.23, N···Y 2.30, N···Y 2.32, N···O 2.38, N···O 2.43, N···O 2.45", "gas's_Bader_charge": -0.24, "from_its_centre_to_the_untouched_film's_nearest_atom_Å": 1.1, "film's_largest_move_Å": "O 1.82", "film's_strain_energy_eV": 1.71, "film's_bonds_changed": {"broken": {"Y–O": 1}, "made": {"Y–O": 1}}, "gas's_atoms_from_its_centre_Å": "N 0.52 0.07 0.19; N -0.52 -0.07 -0.19", "film's_atoms_within_4_Å_of_that_centre": "O 1.82 -1.64 0.78; O 0.93 2.44 -0.41; O -0.71 1.25 -2.25; O 0.88 1.16 2.28; O -1.60 0.04 2.20; Si 0.76 1.80 -1.91; O 1.85 0.52 -1.95; Y -1.48 -0.92 -2.13; Si -1.81 -1.48 1.54; Si -0.71 1.47 2.28; Y 2.49 1.20 0.59; O -2.50 -1.44 0.08; O -0.51 -2.44 1.60; O -1.41 2.51 1.26; Si 1.10 -2.41 2.00; O 0.49 -1.41 -3.25; Si 1.86 -0.49 -3.32; Y 3.00 -2.28 -0.91"}}, "barrier_to_diffusion_eV": {"r²SCAN+rVV10": 2.94, "rev-vdW-DF2": 2.82, "PBE0-D3(BJ)": 2.94, "r²SCAN": 2.93}, "the_step_across_that_top_in_r²SCAN+rVV10": {"gas's_move_Å": 3.9, "film's_largest_move_Å": 1.5, "smallest_ring_found_that_the_gas_passes_through": "Y₂Si₃O₅", "top_above_the_minima_on_its_two_sides,_at_the_relaxations'_settings_eV": [0.68, 2.95]}}, "cell 4": {"search": "The potential tried 71 windows and relaxed 109 hops among 73 sites, in 74,362 force calls. The path repeats after 15.6 Å. DFT was run at 3 of its 9 tops, and at 4 of rival paths.", "highest_top": {"energy_above_the_free_gas_eV": {"r²SCAN+rVV10": 2.68, "rev-vdW-DF2": 2.74, "PBE0-D3(BJ)": 2.78, "r²SCAN": 3.01}, "r²SCAN+rVV10": {"it_is": "a converged saddle", "zero-point_energy_above_the_free_gas's_eV": 0.07, "gas's_wavenumbers_per_cm": [210, 250, 310, 430, 2370], "gas's_bonds_Å": [1.121], "nearest_contacts_Å": "N···O 2.27, N···O 2.28, N···Y 2.39, N···O 2.61, N···O 2.79, N···O 2.91", "gas's_Bader_charge": -0.11, "from_its_centre_to_the_untouched_film's_nearest_atom_Å": 1.74, "film's_largest_move_Å": "O 0.72", "film's_strain_energy_eV": 1.36, "film's_bonds_changed": {"made": {"Y–O": 1}}, "gas's_atoms_from_its_centre_Å": "N -0.08 0.53 0.17; N 0.08 -0.53 -0.17", "film's_atoms_within_4_Å_of_that_centre": "O -0.36 -0.07 2.35; Y -1.75 -0.10 -1.66; O 2.24 -0.86 0.46; O 1.88 1.07 -1.47; Si 2.81 0.50 -0.23; O -0.61 1.76 -2.27; O -2.91 -0.54 0.22; Si 0.89 2.26 -2.09; Y 2.03 -0.12 2.63; Si -0.57 1.41 3.00; O -1.21 -2.76 -1.54; O 2.89 1.47 1.06; Y -2.49 -0.93 2.26; O -0.82 2.69 2.07; O 0.56 -3.42 0.53; O -3.12 1.82 -1.09; O -1.19 -2.77 2.50; Si 0.25 -3.30 2.14; O 1.49 -2.45 2.72; Si -0.27 -3.85 -0.87; O -1.15 -1.04 -3.65; O 1.11 3.61 -1.29"}}, "barrier_to_diffusion_eV": {"r²SCAN+rVV10": 2.41, "rev-vdW-DF2": 2.36, "PBE0-D3(BJ)": 2.38, "r²SCAN": 2.4}, "the_step_across_that_top_in_r²SCAN+rVV10": {"gas's_move_Å": 4.6, "film's_largest_move_Å": 0.7, "smallest_ring_found_that_the_gas_passes_through": "Y₃Si₂O₅", "top_above_the_minima_on_its_two_sides,_at_the_relaxations'_settings_eV": [2.04, 1.85]}}, "cell 5": {"search": "The potential tried 72 windows and relaxed 52 hops among 48 sites, in 33,964 force calls. The path repeats after 11.2 Å. DFT was run at 2 of its 8 tops, and at 0 of rival paths.", "highest_top": {"energy_above_the_free_gas_eV": {"r²SCAN+rVV10": 2.49, "rev-vdW-DF2": 2.63, "PBE0-D3(BJ)": 2.52, "r²SCAN": 2.8}, "r²SCAN+rVV10": {"it_is": "a converged saddle", "zero-point_energy_above_the_free_gas's_eV": 0.08, "gas's_wavenumbers_per_cm": [210, 290, 350, 430, 2470], "gas's_bonds_Å": [1.111], "nearest_contacts_Å": "N···O 2.18, N···O 2.36, N···Y 2.38, N···O 2.54, N···O 2.58, N···Y 2.64", "gas's_Bader_charge": -0.13, "from_its_centre_to_the_untouched_film's_nearest_atom_Å": 1.71, "film's_largest_move_Å": "O 0.69", "film's_strain_energy_eV": 1.55, "film's_bonds_changed": "none", "gas's_atoms_from_its_centre_Å": "N 0.18 -0.09 0.52; N -0.18 0.09 -0.52", "film's_atoms_within_4_Å_of_that_centre": "O -1.98 -1.01 0.75; O 2.30 0.43 0.51; O 1.84 -0.30 -2.07; O -1.12 1.07 2.37; Y -0.76 -0.26 -2.80; Si 2.71 0.63 -1.07; Si -2.33 0.08 1.88; Y 1.25 1.27 2.51; O -0.03 -2.20 -2.19; O -0.47 1.93 -2.52; O 1.33 -2.97 -0.01; Si -2.91 -1.54 -0.48; O -2.61 -0.97 -1.94; Y 3.12 -1.56 0.79; O -3.31 1.15 1.17; O 2.66 2.20 -1.33; Si 0.60 -3.49 -1.47; O -0.59 3.79 -0.55; O 1.91 3.08 1.37; Si -1.24 3.18 -1.88"}}, "barrier_to_diffusion_eV": {"r²SCAN+rVV10": 2.24, "rev-vdW-DF2": 2.25, "PBE0-D3(BJ)": 2.21, "r²SCAN": 2.24}, "the_step_across_that_top_in_r²SCAN+rVV10": {"gas's_move_Å": 4.4, "film's_largest_move_Å": 0.6, "smallest_ring_found_that_the_gas_passes_through": "Y₂Si₃O₅", "top_above_the_minima_on_its_two_sides,_at_the_relaxations'_settings_eV": [1.78, 1.28]}}}, "notes_on_the_results": {"doubts": ["The search in cell 1 stopped at its limit, so a lower path is more likely to have been missed there.", "The search in cell 2 stopped at its limit, so a lower path is more likely to have been missed there.", "The search in cell 3 stopped at its limit, so a lower path is more likely to have been missed there.", "The search in cell 4 stopped at its limit, so a lower path is more likely to have been missed there."]}, "run_times": ["r²SCAN+rVV10 relaxation and vibrations of the free gas, in VASP (2 atoms): 443 s on 16 vCPUs (Intel Xeon).", "single points in r²SCAN+rVV10, then rev-vdW-DF2, then r²SCAN, then PBE0-D3(BJ), in VASP, 16 runs (2 to 112 atoms): 156 to 3,155 s each on 16 vCPUs (AMD EPYC, Intel Xeon).", "r²SCAN+rVV10 relaxation of the film alone, in VASP, 11 runs (110 atoms): 250 to 1,769 s each on 16 vCPUs (AMD EPYC, Intel Xeon).", "the search for sites and paths with the learned potential PET-MAD-S 1.6, 5 runs (112 atoms): 5,685 to 10,535 s each on 16 vCPUs (AMD EPYC, Intel Xeon).", "r²SCAN+rVV10 relaxation of the gas at a site, in VASP, 11 runs (112 atoms): 256 to 723 s each on 16 vCPUs (AMD EPYC, Intel Xeon).", "r²SCAN+rVV10 search for the saddle at a top, in VASP, 37 runs (112 atoms): 478 to 4,670 s each on 16 vCPUs (AMD EPYC, Intel Xeon).", "r²SCAN+rVV10 relaxations from both sides of the highest top, in VASP, 5 runs (112 atoms): 2,000 to 5,510 s each on 16 vCPUs (AMD EPYC, Intel Xeon).", "single points in r²SCAN+rVV10, in VASP, 10 runs (110 atoms): 285 to 457 s each on 16 vCPUs (AMD EPYC, Intel Xeon).", "r²SCAN+rVV10 vibrations of the gas in the held film, in VASP, 10 runs (112 atoms): 979 to 1,744 s each on 16 vCPUs (AMD EPYC, Intel Xeon)."]}